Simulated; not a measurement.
{"formula": "Cs2RbMo3F12", "space_group": "R-3m", "property": "Bader charges", "method": {"name": "r²SCAN+U (U = 2.7 eV on Mo), with Bader's analysis of the density", "program": "our DFT code", "known_error": "In our tests on over 100 crystals, our DFT code's and VASP's mean charges of an element differed by 0.01 e in the median, and by about 0.3 e at most, in perchlorates, where our DFT code's match a calculation with all the electrons."}, "notes": ["A Bader charge is not an oxidation state: in a salt it's usually smaller, and in an alloy it also counts how the atoms share the space.", "Our own script averages the atoms' charges, and gives any maximum of the density on a bond between two like atoms of a non-metal or metalloid to those atoms.", "The remaining notes are on the crystal's structure and ground state.", "The gap in r²SCAN+U may be too narrow, but a U on Mo or W can also open a gap in a crystal that is really a metal.", "r²SCAN+U can choose the wrong magnetic order, or give one to a crystal that really has none."], "caution": "The crystal's structure or ground state is in some doubt; see the notes after the results.", "structure": {"cell": {"a": 7.82, "c": 19.324}, "sites": [["Cs", "6c", 0, 0, 0.3813], ["Rb", "3a", 0, 0, 0], ["Mo", "9d", 0.5, 0, 0.5], ["F", "18h", 0.1308, 0.8692, 0.1489], ["F", "18h", 0.1448, 0.8552, 0.7298]], "relaxed_in": "r²SCAN+U (U = 2.7 eV on Mo)", "starting_structure": "a calculated one from the Alexandria database"}, "values": {"mean_charges_e": {"Cs": 0.95, "Rb": 0.92, "Mo": 2.18, "F": -0.78}, "mean_basin_volumes_Å3": {"Cs": 39.5, "Rb": 25.1, "Mo": 13.0, "F": 16.4}}, "ground_state": {"method": "r²SCAN+U", "program": "our DFT code", "energy_above_hull_meV_per_atom": 8, "magnetic_order": "ferrimagnetic", "kind_of_order_is_decided_in_this_method": false}, "notes_on_the_results": {"notes": ["The remaining notes are on the crystal's structure and ground state.", "The magnetic order is undecided, since the lowest states are too close to rank with confidence.", "The gap depends on the order: in r²SCAN+U and on the same k-points, another state, with opposed spins and no net moment, has a gap that is 0.30 eV wider."]}, "run_times": {"this_property": ["Our DFT code, r²SCAN+U single point with Bader charges (18 atoms, 128 k-points, spin-polarised): 35 s on 16 vCPUs (AMD EPYC)."]}}